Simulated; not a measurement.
{"formula": "SbF3", "space_group": "Ama2", "property": "relaxed structure and ground state", "method": {"name": "r²SCAN+rVV10", "program": "dft", "spin_orbit_shift_from": {"band gap": "r²SCAN+rVV10+SOC", "formation energy": "r²SCAN+rVV10+SOC"}, "in_general": "The crystal is relaxed with density functional theory in a plane-wave PAW code, using r²SCAN+rVV10, with spin. That is r²SCAN, a meta-GGA functional, with the nonlocal rVV10 term for dispersion forces. DFT starts from a learned potential's guess (PET-MAD or PET-OMat) where that lies near the starting structure, and from the starting structure too where the guess goes far. A few collinear magnetic orders are tried wherever a moment survives, and the relaxation keeps the starting symmetry unless such an order lowers it. All this is at 0 K, for perfectly ordered crystals, without zero-point energy, spin–orbit coupling or a Hubbard U."}, "structure": {"cell": {"a": 7.207, "b": 7.296, "c": 4.722}, "sites": [["Sb", "4b", 0.25, 0.2061, 0], ["F", "4b", 0.25, 0.4616, 0.1397], ["F", "8c", 0.0715, 0.2945, 0.7154]], "relaxed_in": "r²SCAN+rVV10", "starting_structure": "a measured one from the Crystallography Open Database", "before_relaxation": {"space_group": "Ama2", "cell": {"a": 7.26, "b": 7.46, "c": 4.95}, "sites": [["Sb", "4b", 0.25, 0.2138, 0], ["F", "4b", 0.25, 0.4474, 0.153], ["F", "8c", 0.0685, 0.294, 0.7398]]}}, "values": {"volume_Å3_per_atom": 15.52, "density_g_per_cm3": 4.78, "formation_energy_eV_per_atom": -2.51, "cohesive_energy_eV_per_atom": 3.87, "band_gap_eV": 5.06, "least_direct_gap_eV": 5.53, "formation_energy_with_spin_orbit_eV_per_atom": -2.498, "band_gap_with_spin_orbit_eV": 5.01, "magnetic_order": "none"}, "measured": ["Measured at an unlisted temperature: a = 7.260 Å, b = 7.460 Å and c = 4.950 Å (Journal of the Chemical Society A: Inorganic, Physical, Theoretical, page 2751, 1970; COD 1527327). The relaxed volume is 7.4% smaller. In the measured cell, the relaxed fractional coordinates put every atom within 0.11 Å of its measured place. One Sb atom's 3 nearest F in the measured crystal lie at a mean of 1.92 Å, and in the relaxed one the same atoms lie at a mean of 1.97 Å. Either the calculation or the measurement may be at fault, since published coordinates are often much less sure than the cell."], "notes_on_the_results": {"notes": ["Relaxed SbF₃: space group Ama2, 8 atoms in the primitive cell, 15.52 Å³ per atom, 4.78 g/cm³", "Neighbours: Sb has 6 F (3 at 1.97 to 1.98 and 3 at 2.47 to 2.53 Å) [SbF₃ trigonal pyramid]. F1 has 2 Sb at 1.98 and 2.47 Å (156° apart). F2 has 2 Sb at 1.97 and 2.53 Å (151° apart).", "The strongest bonds, judged by their lengths, form chains, and the shortest contact between those is Sb–F at 2.53 Å.", "Formation energy: −2.510 eV per atom, from rhombohedral Sb (space group R-3m) and F₂ molecules.", "Magnetism: no moments survive from a start with parallel spins.", "Band gap (r²SCAN+rVV10): 5.06 eV, indirect, from a point near k = (0.08, 1, 0) to Γ. The least direct gap is 5.53 eV, at a point near k = (0.25, 0.75, 0). Here k is in the reciprocal axes of the conventional cell.", "Band gap in r²SCAN+rVV10, with spin–orbit coupling: 5.01 eV, against 5.06 eV without it. With it the least direct gap is 5.21 eV.", "In r²SCAN+rVV10 the coupling raises the formation energy by 0.012 eV per atom, to −2.498."]}, "run_times": {"this_calculation": ["r²SCAN+rVV10 single point, 2 runs (8 atoms): 5 s (48 k-points) and 13 s (96 k-points, spin-polarised) on 4 vCPUs (AMD EPYC).", "r²SCAN+rVV10 relaxation (8 atoms, 96 k-points, 10 steps): 20 s on 4 vCPUs (AMD EPYC).", "r²SCAN+rVV10 relaxation (8 atoms, 288 k-points, 2 steps): 6 s on 16 vCPUs (Intel Xeon).", "r²SCAN+rVV10 single point with band energies, 2 runs (8 atoms, 96 k-points): 8 s (bands at 19 k-points) and 13 s (bands at 78 k-points) on 4 vCPUs (AMD EPYC).", "r²SCAN+rVV10+SOC single point with band energies (8 atoms, 48 k-points, bands at 13 k-points): 11 s on 4 vCPUs (AMD EPYC).", "Together these used 6.3 vCPU-minutes."]}}